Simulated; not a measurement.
{"formula": "RbAgMoBr6", "space_group": "C2/c", "property": "electric field gradients and quadrupole couplings", "method": {"name": "r²SCAN+U+rVV10 (U = 2.7 eV on Mo)", "program": "dft", "known_error": "In our tests on 74 crystals, none a known magnet or with a U, 83 quadrupole couplings lay typically 10% from the measured ones, but small ones can be far off, and in four salts with nearly degenerate d orbitals Fe's Mössbauer splittings were mostly 1.6 to 3 times too large."}, "notes": ["The gradients are for atoms at rest. Vzz is the tensor's principal value of largest size. A coupling is the size of eQVzz/h, for the isotope's tabulated quadrupole moment Q (Stone, IAEA, INDC(NDS)-0833, 2021). A site's number counts its element's sites in the structure's order.", "The gradients are those of the magnetic state, whose order, uneven filling of the orbitals or slight distortion can give a site a gradient or an asymmetry that the structure's symmetry forbids. Where it makes a site's atoms differ, the largest is given. An NQR line leaves out the hyperfine field of that order, which would split it.", "The remaining notes are on the crystal's structure and ground state.", "r²SCAN+U+rVV10 can choose the wrong magnetic order, or give one to a crystal that really has none."], "caution": "The crystal's structure or ground state is in some doubt; see the notes after the results.", "values": {"sites": {"Rb": {"Vzz_1e21_V_per_m2": -3.19, "asymmetry": 0.07, "isotope": "87Rb", "quadrupole_coupling_size_MHz": 10.3, "highest_NQR_line_MHz": 5.15}, "Ag": {"Vzz_1e21_V_per_m2": -8.76, "asymmetry": 0.06}, "Mo": {"Vzz_1e21_V_per_m2": 2.03, "asymmetry": 0.14, "isotope": "95Mo", "quadrupole_coupling_size_MHz": 1.08, "highest_NQR_line_MHz": 0.323}, "Br1": {"Vzz_1e21_V_per_m2": -27.4, "asymmetry": 0.36, "Vzz_axis": "at 87° to its shortest bond (to Ag)", "isotope": "79Br", "quadrupole_coupling_size_MHz": 205, "highest_NQR_line_MHz": 105}, "Br2": {"Vzz_1e21_V_per_m2": 23.6, "asymmetry": 0.25, "Vzz_axis": "towards a neighbouring Mo", "isotope": "79Br", "quadrupole_coupling_size_MHz": 176, "highest_NQR_line_MHz": 89.0}, "Br3": {"Vzz_1e21_V_per_m2": -29.4, "asymmetry": 0.47, "Vzz_axis": "at 88° to its shortest bond (to Mo)", "isotope": "79Br", "quadrupole_coupling_size_MHz": 219, "highest_NQR_line_MHz": 114}}}, "structure": {"cell": {"a": 7.083, "b": 11.563, "c": 15.138, "beta": 92.18}, "sites": [["Rb", "4a", 0, 0, 0], ["Ag", "4e", 0, 0.3187, 0.25], ["Mo", "4e", 0, 0.6552, 0.25], ["Br", "8f", 0.1324, 0.4861, 0.3525], ["Br", "8f", 0.1586, 0.2003, 0.8599], ["Br", "8f", 0.1922, 0.1597, 0.3402]], "relaxed_in": "r²SCAN+U+rVV10 (U = 2.7 eV on Mo)", "starting_structure": "a calculated one from the Alexandria database"}, "ground_state": {"method": "r²SCAN+U+rVV10", "program": "dft", "energy_above_hull_meV_per_atom": 73, "magnetic_order": "antiferromagnetic"}, "notes_on_the_results": {"notes": ["By Löwdin's projections, Br1's p orbital along the axis of Vzz holds 1.96 electrons, and the two across it 1.73 each on average; Br2's p orbital along the axis of Vzz holds 1.68 electrons, and the two across it 1.92 each on average; Br3's p orbital along the axis of Vzz holds 1.96 electrons, and the two across it 1.72 each on average. These counts move charge from anions to cations, so they compare only between sites with like neighbours, and to about 0.03 electron. In our tests such counts followed large changes of a gradient, but not always those of about 10%.", "The remaining notes are on the crystal's structure and ground state.", "The crystal's relaxation began in space group P-31c with 18 atoms in the primitive cell, and didn't keep that symmetry.", "Against the structure on which the magnetic orders were first compared, the lowest one's relaxation strains the crystal by up to 3.9% and shifts atoms by up to 0.29 Å.", "The electrons with a U may settle in several states, and this is the lowest that a search found in this cell.", "The gap in r²SCAN+U+rVV10 may be too narrow, but a U on Mo or W can also open a gap in a crystal that is really a metal."]}, "run_times": {"this_property": ["r²SCAN+U+rVV10 single point with electric field gradients (36 atoms, 128 k-points, spin-polarised): 3.7 min on 16 vCPUs (Intel Xeon).", "r²SCAN+U+rVV10 single point (36 atoms, 128 k-points, spin-polarised): 4.3 min on 32 vCPUs (Intel Xeon).", "Together these used 3.3 vCPU-hours."]}}